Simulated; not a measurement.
{"formula": "Gd(OH)2Cl", "space_group": "Pnma", "property": "band gap", "method": {"name": "HSE06, without phonons or spin–orbit coupling", "program": "dft", "known_error": "In our tests on 19 crystals other than halides to which it gave over 6 eV, HSE06 missed the measured gap, mostly an edge of absorption, by 0.65 eV on average, and was usually too narrow."}, "notes": ["HSE06 with spin–orbit coupling isn't set up here for magnets.", "The remaining notes are on the crystal's structure and ground state.", "r²SCAN+rVV10 can choose the wrong magnetic order, or give one to a crystal that really has none."], "caution": "The crystal's structure or ground state is in some doubt; see the notes after the results.", "values": {"band_gap_eV": 6.12, "gap_type": "direct", "valence_top_at": "Γ", "conduction_bottom_at": "Γ", "least_direct_gap_eV": 6.12, "band_gap_with_spin_orbit_eV": null}, "structure": {"cell": {"a": 12.53, "b": 3.697, "c": 6.187}, "sites": [["Gd", "4c", 0.0604, 0.25, 0.2483], ["O", "4c", 0.045, 0.25, 0.6338], ["O", "4c", 0.418, 0.25, 0.4995], ["H", "4c", 0.1152, 0.25, 0.7], ["H", "4c", 0.3461, 0.25, 0.442], ["Cl", "4c", 0.2811, 0.25, 0.9095]], "relaxed_in": "r²SCAN+rVV10", "starting_structure": "a guess, made by putting other elements into another crystal's structure, and relaxing or resizing it with learned potentials"}, "ground_state": {"method": "r²SCAN+rVV10", "program": "dft", "energy_above_hull_meV_per_atom": 0, "band_gap_eV": 4.58, "magnetic_order": "ferrimagnetic", "kind_of_order_is_decided_in_this_method": false}, "notes_on_the_results": {"notes": ["Both edges belong to the majority spin.", "The remaining notes are on the crystal's structure and ground state.", "The crystal's strongest bonds, judged by their lengths, formed layers before its relaxation, and now form a three-dimensional network.", "The magnetic order is undecided, since the lowest states are too close to rank with confidence.", "The gap depends on the order: in r²SCAN+rVV10 and on the same k-points, another state, with opposed spins and no net moment, has a gap that is 0.07 eV wider."]}, "run_times": {"this_property": ["HSE06 single point with band energies (24 atoms, 30 k-points, bands at 7 k-points, spin-polarised): 72 s on 16 vCPUs (Intel Xeon)."]}}